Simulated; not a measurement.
{"formula": "NiGa2SnO6", "space_group": "R3", "property": "surface energy and band edges", "of": {"face": "(0 1 -1 2)", "terminations": ["2 O, with 2 Ga at 0.31 Å beneath it as cut", "2 O, with NiSn at 0.38 Å beneath it as cut"]}, "method": {"name": "r²SCAN+U (U = 2.4 eV on Ni) on a slab", "program": "dft"}, "notes": ["The cut breaks 7.2 Ga–O (1.91 to 1.93 Å), 3.6 Ni–O (2.06 Å) and 3.6 Sn–O (2.03 Å) bonds per nm², for the two new faces together.", "The slab's two sides differ, so its energy and stress are their means, and any pair of numbers is in the order of the terminations.", "With a U, the d or f electrons at a face may have several states, and no other was sought.", "The slab is bare and stoichiometric. A learned potential (PET-OMat) chose its cut.", "The values leave out spin–orbit coupling.", "The remaining notes are on the crystal's structure and ground state.", "In our tests on oxides of divalent Mn or Ni, the gap in r²SCAN with a U was mostly too narrow, by up to 1.8 eV.", "r²SCAN+U can choose the wrong magnetic order, or give one to a crystal that really has none."], "caution": "Some of these results are doubtful; see the notes after them.", "structure": {"cell": {"a": 5.116, "c": 13.731}, "sites": [["Ni", "3a", 0, 0, 0], ["Ga", "3a", 0, 0, 0.2107], ["Ga", "3a", 0, 0, 0.7065], ["Sn", "3a", 0, 0, 0.4978], ["O", "9b", 0.0384, 0.3548, 0.7702], ["O", "9b", 0.0421, 0.6845, 0.2697]], "relaxed_in": "r²SCAN+U (U = 2.4 eV on Ni)", "starting_structure": "a calculated one from the Alexandria database", "slab": {"atoms": 100, "thickness_A": 18.6, "surface_cell": {"a": 5.12, "b": 10.89, "gamma": 90.0}}}, "values": {"mean_surface_energy_J_per_m2": null, "ionisation_energy_eV": null, "electron_affinity_eV": null}, "ground_state": {"method": "r²SCAN+U", "program": "dft", "energy_above_hull_meV_per_atom": 76, "magnetic_order": "antiferromagnetic"}, "notes_on_the_results": {"notes": ["As cut, the slab has an electric field inside, from a polar cut or from charge that passes between its sides, and it wasn't relaxed. Another termination of this face needn't have one. Such a field tilts a slab's levels, and makes its energy depend on its thickness. So its figures are unreliable, and none is given as a value."], "on_the_method": {"known_error": "None applies, since it gives no value."}}, "run_times": {"this_property": ["The learned potential PET-OMat, first guess at the structure, which DFT may not use (20 atoms): 9 s on 4 vCPUs (AMD EPYC).", "The learned potential PET-OMat, screening and relaxations of candidate slabs, 8 runs: from 12 s (at most 96 atoms) to 5.9 min (at most 200 atoms, 7 faces) on 16 vCPUs, summing to 18 min.", "r²SCAN+U single point, 19 runs (spin-polarised): from 26 s (60 atoms, 16 k-points, cell with vacuum) to 17 min (120 atoms, 44 k-points, cell with vacuum) on 16 vCPUs, summing to 75 min.", "r²SCAN+U single point, 5 runs (20 atoms, spin-polarised): from 51 s (48 k-points) to 94 s (90 k-points) on 4 vCPUs (Intel Xeon), summing to 5.8 min.", "r²SCAN+U single point (180 atoms, 33 k-points, spin-polarised, cell with vacuum): 34 min on 32 vCPUs (Intel Xeon).", "r²SCAN+U relaxation in a fixed cell, 2 runs (4 k-points, spin-polarised, cell with vacuum, 6 steps): 83 s (80 atoms) and 3.3 min (120 atoms) on 16 vCPUs.", "r²SCAN+U single point with band energies (120 atoms, 9 k-points, bands at 17 k-points, spin-polarised, cell with vacuum): 10 min on 16 vCPUs (Intel Xeon).", "r²SCAN+U single point with band energies (20 atoms, 32 k-points, bands at 1 k-point, spin-polarised): 22 s on 4 vCPUs (Intel Xeon).", "HSE06 single point with band energies (20 atoms, 32 k-points, bands at 2 k-points, spin-polarised): 87 s on 16 vCPUs (AMD EPYC).", "HSE06 single point (80 atoms, 4 k-points, spin-polarised, cell with vacuum): 3.8 min on 16 vCPUs (AMD EPYC).", "Together these used 49 vCPU-hours.", "These runs were for 7 cuts of its faces together."]}}